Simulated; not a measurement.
{"formula": "C5H10BrN3O", "space_group": "P-1", "property": "spin–orbit splittings at the band edges", "method": {"name": "r²SCAN with spin–orbit coupling", "program": "dft", "known_error": "In our tests on 11 semiconductors with no atom heavier than tellurium, r²SCAN's split-off energies were typically 5% under the measured ones (in Carrier and Wei, arXiv:cond-mat/0403409), while its gaps are usually too narrow, and its spin splittings have had only one test against measurement (Sakano et al., arXiv:1205.3005)."}, "notes": ["The bands, and so the gap, were made self-consistent with spin–orbit coupling, with no atom moved.", "The crystal has an inversion, which with time reversal keeps every level twofold, so no band's spins are split.", "Coordinates of k are in the reciprocal axes of the conventional cell.", "The remaining notes are on the crystal's structure and ground state.", "In a crystal of molecules, the gap in r²SCAN+rVV10 was typically 35 to 45% narrower than by G₀W₀ in our tests."], "caution": "The crystal's structure or ground state is in some doubt; see the notes after the results.", "values": {"r²SCAN_gap_without_the_coupling_eV": 2.78, "r²SCAN_gap_with_the_coupling_eV": 2.78, "valence_top_at": "near k = (0.33, −0.17, 0.25)", "conduction_bottom_at": "zone-boundary point k = (0.5, 0, 0)", "valence_spin_splitting_meV": 0, "valence_spin_splitting_coefficient_α_eV_Å": 0, "conduction_spin_splitting_meV": 0, "conduction_spin_splitting_coefficient_α_eV_Å": 0}, "structure": {"cell": {"a": 8.177, "b": 6.759, "c": 7.99, "alpha": 98.63, "beta": 109.53, "gamma": 104.78}, "sites": [["C", "2i", -0.0113, 0.2104, 0.308], ["C", "2i", -0.0179, 0.2698, 0.6589], ["C", "2i", 0.1819, 0.7917, 0.4948], ["C", "2i", 0.175, 0.8207, 0.6675], ["C", "2i", 0.152, 0.2747, 0.4631], ["H", "2i", 0.0067, 0.8182, 0.8269], ["H", "2i", 0.1221, 0.7054, 0.1452], ["H", "2i", 0.1161, 0.3642, 0.9385], ["H", "2i", 0.3098, 0.8171, 0.4758], ["H", "2i", 0.3021, 0.8706, 0.7876], ["H", "2i", 0.353, 1.0196, 0.1147], ["H", "2i", 0.2623, 0.3433, 0.7443], ["H", "2i", 0.414, 0.2308, 0.0658], ["H", "2i", 0.3286, 0.2721, 0.3345], ["H", "2i", 0.4277, 0.3348, 0.5745], ["O", "2i", 0.3333, 0.1561, 0.1183], ["N", "2i", -0.0073, 0.2941, 0.8321], ["N", "2i", 0.1422, 0.3018, 0.6323], ["N", "2i", 0.3187, 0.3166, 0.4581], ["Br", "2i", 0.4027, 0.6876, 0.1139]], "relaxed_in": "r²SCAN+rVV10", "starting_structure": "a measured one from the Crystallography Open Database"}, "ground_state": {"method": "r²SCAN+rVV10", "program": "dft", "energy_above_hull_meV_per_atom": 110, "magnetic_order": "none"}, "notes_on_the_results": {"notes": ["Without the coupling, neither edge is a threefold level that lies clear of the other bands, so no split-off energy is given.", "The remaining notes are on the crystal's structure and ground state.", "The crystal's relaxation moved far from the starting structure.", "Its cell's a ends 15% longer than in the measured structure from which it began, which is beyond the usual error."]}, "run_times": {"this_property": ["r²SCAN single point, 2 runs (40 atoms): 8 s (36 k-points) and 8 s (112 k-points) on 16 vCPUs (AMD EPYC).", "r²SCAN single point with band energies, 3 runs (40 atoms, 36 k-points): from 10 s (bands at 45 k-points) to 18 s (bands at 125 k-points) on 16 vCPUs, summing to 41 s.", "r²SCAN+SOC single point with band energies (40 atoms, 36 k-points, with a search for the band edges over many further k-points): 16 s on 16 vCPUs (AMD EPYC).", "Together these used 19 vCPU-minutes."]}}